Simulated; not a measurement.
{"formula": "Sc2Ir3Si5", "space_group": "Ibam", "property": "optical response and colour of a metal", "method": {"name": "r²SCAN", "program": "dft", "known_error": "In our tests on 21 metals, its reflectance near 633 nm missed the measured one by 4 percentage points in the median, but by 19 to 28 in copper, TiN and AuAl₂, and in an earlier test by 38 in VN."}, "notes": ["The spectrum is that of independent particles, without local fields or spin–orbit coupling. The free electrons' damping isn't calculated, but taken as 0.1 eV. The transitions between bands are smeared by 0.1 eV, and their lifetimes, which would smooth peaks and dips, are left out.", "A reflectance is a flat surface's at normal incidence, and the colour is that of its mirror reflection in daylight. They and ε are means over polarisations. The film is free-standing and has that mean ε, and the sunlight is AM1.5G. The sphere is far smaller than the wavelength, and a value for a range is a mean over photon energy.", "The lowest plasmon is taken as the first energy at which ε₁ rises through zero with an ε₂ under 2, or under 5 if that zero is sharp. The strongest peak of energy loss can lie far higher. Over 8 eV ε₁ often grazes zero, so the plasmon can be many eV wide, and another zero could have counted. Its energy hasn't been tested against measurement."], "structure": {"cell": {"a": 9.933, "b": 11.097, "c": 5.707}, "sites": [["Sc", "8j", 0.224, 0.3676, 0], ["Ir", "4a", 0, 0, 0.25], ["Ir", "8j", 0.1176, 0.6395, 0], ["Si", "4b", 0.5, 0, 0.25], ["Si", "8g", 0, 0.2268, 0.25], ["Si", "8j", 0.1566, 0.1043, 0]], "relaxed_in": "r²SCAN", "starting_structure": "a guess, made by putting other elements into another crystal's structure, and relaxing or resizing it with learned potentials"}, "values": {"unscreened_plasma_energy_of_free_electrons_eV": 2.54, "least_unscreened_plasma_energy_over_polarisations_eV": 2.3, "polarisation_of_plasmon_and_onset": "along c", "lowest_plasmon_eV": 20.61, "interband_onset_eV": null, "reflectance_percent": {"450 nm": 44, "550 nm": 42, "633 nm": 44, "650 nm": 44}, "permittivity_at_633_nm": {"ε1": 7.1, "ε2": 15}, "interband_ε2": {"0.5 eV": 72, "0.75 eV": 38, "1 eV": 24, "1.25 eV": 18, "1.5 eV": 16, "2 eV": 15, "3 eV": 15, "5 eV": 10}, "colour_CIELAB": {"L*": 71, "a*": 3, "b*": -2, "C*": 3}, "sunlight_absorbed_by_an_opaque_piece_percent": 51, "daylight_through_a_10_nm_film_percent": 30, "width_of_hyperbolic_range_eV": 0.0, "absorption_of_a_small_sphere_in_water_um2_per_um3": {"400 to 700 nm": 12, "700 to 1350 nm": 7.0}, "mean_interband_ε2_from_800_to_2500_nm": 29}, "ground_state": {"method": "r²SCAN", "program": "dft", "energy_above_hull_meV_per_atom": 20, "magnetic_order": "none"}, "notes_on_the_results": {"notes": ["The free electrons' plasma energy is 2.54 eV (2.3 along a, 2.4 along b and 2.9 along c). The plasmon is given for light polarised along c, where the crystal conducts best. That polarisation's ε₁ first rises through zero at 1.15 eV, but with an ε₂ of 17 that is too damped to count as a plasmon. The lowest zero that is sharp, or has little loss, is the plasmon at 20.61 eV.", "For light polarised along c, the ε₂ of the transitions between bands is already over 1 at 0.3 eV, the lowest energy that is looked at, so no onset is given. A clear window, in which it stays under 1 just above the plasmon, is looked for only where the plasmon lies under 5 eV.", "At 633 nm, depending on the polarisation, it reflects 47% along a, 43% along b and 41% along c, a contrast of 6 points.", "The absorption of a small sphere of it in water has no strong, clear peak between 0.5 and 5 eV, but rises to 45 μm² per μm³ by 5 eV. The sphere's plasmon needs ε₁ near −3.5 and a small ε₂.", "From 0.69 eV to 1.31 eV, ε₁ is negative for one polarisation and positive for another, and that is the widest of several such stretches. But to count as hyperbolic it has to be larger in size than ε₂ in both, and no such range is 0.05 eV wide. Within that stretch it comes nearest at 1.16 eV, where ε is 5.9 + 27i along a, −6.5 + 14i along b and 0.20 + 17i along c."]}, "run_times": {"this_property": ["r²SCAN single point with independent-particle optics (20 atoms, 256 k-points, 128-point k-mesh for the optics, 240 bands, k·p interpolation between the k-points): 76 s on 16 vCPUs (AMD EPYC)."]}}